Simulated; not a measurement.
{"formula": "Y2PdSn", "space_group": "Amm2", "property": "orbital make-up of the electronic states", "method": {"name": "r²SCAN, with Löwdin's projections of the states", "program": "our DFT code", "known_error": "In our tests on 61 crystals, our DFT code and VASP agreed within 0.05 eV on a centre and 1 point on a share nine times in ten, but another choice of orbitals often changes a share by 10 to 60% of itself, and typically moves a centre by 0.1 eV, or by 0.3 for an early metal's d and 0.7 for a metal's p."}, "notes": ["Our DFT code projects the states on free atoms' orbitals, made orthogonal by Löwdin's method, and our own script averages over energy, so counts and shares are approximate.", "A shell's centre is the mean energy of the middle 80% of its filled states, over all its element's atoms, and its marks are the means around their 10% and 90% points. Its count includes its share of the bonds, so a formally empty shell has one too.", "Energies are from the Fermi level, and states are counted down to −12 eV, or −17 for Y 4d, Sn 5s and Sn 5p. A shell may have gaps between its marks, so its centre is a mean and needn't be a level. Weight in a distant band can pull a mark far out, and the centre too.", "Densities of states are of both spins, and are converged to about 5%, except beside narrow peaks and in dips. Those at the Fermi level are averaged over about 0.1 eV, so beside a steep edge they take in its tail.", "The rest of the states lies in shells that aren't named, such as most elements' outer s, or in no orbital, as between the atoms. Most metals' empty p shells aren't projected on, so their neighbours' counts and shares take in part of that weight.", "The d shell of Y is wide enough to take in part of the neighbours' states, so its weight in the filled states and at the Fermi level can be too high.", "These states are calculated without spin–orbit coupling, which would split Sn 5p."], "structure": {"cell": {"a": 4.458, "b": 4.024, "c": 11.222}, "sites": [["Y", "2a", 0, 0, 0], ["Y", "2b", 0.5, 0, 0.2843], ["Pd", "2a", 0, 0, 0.7289], ["Sn", "2b", 0.5, 0, 0.5655]], "relaxed_in": "r²SCAN", "starting_structure": "a calculated one from the Open Quantum Materials Database"}, "values": {"filled_shells": {"Y 4d": {"electrons_per_atom": 1.9, "centre_eV": -1.87, "lower_mark_eV": -5.1, "upper_mark_eV": -0.3}, "Pd 4d": {"electrons_per_atom": 9.3, "centre_eV": -3.12, "lower_mark_eV": -3.7, "upper_mark_eV": -2.2}, "Sn 5s": {"electrons_per_atom": 1.3, "centre_eV": -7.62, "lower_mark_eV": -8.3, "upper_mark_eV": -4.4}, "Sn 5p": {"electrons_per_atom": 3.2, "centre_eV": -2.16, "lower_mark_eV": -4.0, "upper_mark_eV": -0.4}}, "states_at_the_fermi_level_per_eV_per_atom": 0.48, "mean_states_per_eV_per_atom_in_ranges_from_the_fermi_level": {"−1.5 to 0 eV": 0.71, "−0.3 to 0 eV": 0.56, "0 to 0.3 eV": 0.5, "0 to 1.5 eV": 0.72}, "shares_at_the_fermi_level_percent": {"Y 4d": 54, "Sn 5p": 21, "Pd 4d": 5, "the rest": 19}, "states_at_the_fermi_level_per_eV_per_atom_of_its_element": {"Y 4d": 0.52, "Pd 4d": 0.096, "Sn 5s": 0.005, "Sn 5p": 0.41}}, "ground_state": {"method": "r²SCAN", "program": "our DFT code", "energy_above_hull_meV_per_atom": 60, "magnetic_order": "none"}, "notes_on_the_results": {"notes": ["Within 1.5 eV of the Fermi level the density of states, per eV and atom and averaged over about 0.1 eV, is highest (1.07) at +0.80 eV. Within 1.5 eV of the Fermi level it is lowest (0.45) at +0.40 eV.", "The remaining notes are on the crystal's structure and ground state.", "Another structure of this formula, one from Alexandria in space group P2_1/m, lies 43 meV per atom below the crystal."]}, "run_times": {"this_property": ["Our DFT code, r²SCAN single point with density of states (4 atoms, 648 k-points, 4,335-point k-mesh for the density of states): 26 s on 16 vCPUs (Intel Xeon)."]}}